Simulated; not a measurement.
{"material": "P6₃mc AlN(11-20) on Fm-3m Pd(111)", "what": "A dielectric film's permittivity, and the inverse capacitance of its ideal interface, calculated in r²SCAN+rVV10", "check_against_measurements": "The interface capacitance from this method failed its check against measurements, so it is only an ideal, abrupt interface's and shouldn't be taken for a real device's. On six measured capacitors it did worse than guessing, being about 60 m²/F too low for two of amorphous Al₂O₃, for which sapphire stood in, and from 7 too low to 9 too high for the others. The permittivities were far better than guessing, but also missed the bars that were set beforehand: the static one through a few crystals with soft modes, and the electronic one narrowly.", "cell": {"method": "Both lattices are from r²SCAN+rVV10 in VASP, and the electrode is strained to fit the film. This is the pair's smallest fit, whose faces needn't be those that would grow. The learned potential PET-MAD, with D3's dispersion, relaxed 32 placings and chose the endings and how the two lie. r²SCAN+rVV10 in our DFT code then relaxed the stack to 0.01 eV/Å, within any symmetry that it nearly had, and with the electrode's last 3 Å held where that potential left it. The DFT runs have no spin. It wasn't searched for unstable modes, and nothing tests whether the two would react.", "film": {"bulk_lattice_lengths_A": [3.102, 3.102, 4.972], "atoms": 56, "thickness_between_outer_atoms_A": 20.1, "plane_at_the_interface_before_relaxing": "2 Al and 2 N"}, "electrode": {"bulk_lattice_lengths_A": [3.897, 3.897, 3.897], "atoms": 20, "thickness_between_outer_atoms_A": 9.0, "plane_at_the_interface_before_relaxing": "4 Pd", "strain_in_the_plane": "+4.2% and −2.5%"}, "shortest_distance_across": "2.11 Å, from the electrode's Pd to the film's N"}, "definitions": "The permittivity is along the film's normal. For a film of thickness t, 1/C per area is t/(ε ε₀) plus this one interface's inverse capacitance, and a capacitor's other interface adds its own. t counts from where the film would begin if all its atoms had the density of its middle, and each Å by which that plane is moved into the film adds 11.29/ε m²/F. A negative value only means that the film acts thinner than t. The added oxide thickness is the same quantity in Å of SiO₂. The electrode's imperfect screening is included. A small part of that, the Fermi level's rise within its bands, was worked out from its levels outside the program. Here t counts from 1.22 Å above the electrode's highest atom. Our DFT code's own output counts t from the input's dielectric_boundary, midway between the two sides, and lacks that small part, so it prints another value.", "with_relaxed_ions": {"method": "r²SCAN+rVV10, on 5×5 k-points with 0.15 eV of Gaussian smearing. A charged sheet over the film draws in 3×10¹² electrons per cm², and the values come from a straight line through the potential's change in the film. The ions relax in its field, at 0 K, with the film free along its normal and in shear but clamped in its plane. Constant forces cancel those that the first relaxation left.", "program": "Our DFT code (PAW, 500 eV)", "known_error": "The permittivity was a median of 4% from measurements at room temperature, on 39 crystals, but four of the five measured above 30 came out 18 to 110% too high. The inverse capacitance failed its check, and in trials on about 40 stacks a thicker film, a tighter relaxation or an electrode's finer k-mesh moved it by up to 0.8 m²/F, but for one that then fell into another structure.", "errors_from_the_lines_bend_and_any_leak_alone": {"permittivity": 0.04, "inverse_capacitance_m2_per_F": 0.08}, "static_permittivity": 7.86, "inverse_interface_capacitance_m2_per_F": -0.6, "added_oxide_thickness_A": -0.2}, "with_frozen_ions": {"method": "r²SCAN+rVV10, on 5×5 k-points with 0.15 eV of Gaussian smearing. A charged sheet over the film draws in 3×10¹² electrons per cm², and the values come from a straight line through the potential's change in the film. The ions are frozen.", "program": "Our DFT code (PAW, 500 eV)", "known_error": "The permittivity was 5% too high on average, against 36 measured crystals. This inverse capacitance wasn't compared with measurements. A k-mesh twice as fine moved it by up to 0.3 m²/F on ten electrodes. VASP repeated it within 0.5 on five of the six stacks that had a value in both codes.", "errors_from_the_lines_bend_and_any_leak_alone": {"permittivity": 0.02, "inverse_capacitance_m2_per_F": 0.2}, "electronic_permittivity": 4.2, "inverse_interface_capacitance_m2_per_F": -1.7, "added_oxide_thickness_A": -0.6}, "bulk_crystal": {"method": "The dielectric response of the film's bulk crystal in r²SCAN+rVV10, along the film's normal, at 0 K and in a fixed cell", "program": "our DFT code", "known_error": "Against measurements, the electronic value was 5% too high on average (41 crystals). The static one was a median of 5% off (43), but up to 60% too high where a mode is soft, and over three times too high in rutile.", "pressure_at_this_lattice_GPa": 0.3, "static_permittivity": 7.74, "electronic_permittivity": 4.19}, "structure": {"about": "As relaxed above. The first 56 atoms are the film's.", "cell_in_the_plane_A": [[4.972, 0.0], [0.0, 5.372]], "symbols": "Al Al N N Al Al N N Al Al N N Al Al N N Al Al N N Al Al N N Al Al N N Al Al N N Al Al N N Al Al N N Al Al N N Al Al N N Al Al N N Al Al N N Pd Pd Pd Pd Pd Pd Pd Pd Pd Pd Pd Pd Pd Pd Pd Pd Pd Pd Pd Pd", "positions_A": "4.94 0.74 36.97; 2.45 4.63 36.97; 3.17 0.89 37.14; 0.69 4.47 37.14; 0.07 3.57 35.65; 2.55 1.80 35.65; 3.14 3.58 35.61; 0.66 1.79 35.61; 5.03 0.89 34.04; 2.55 4.48 34.04; 3.13 0.90 34.05; 0.65 4.47 34.05; 5.03 3.58 32.50; 2.55 1.79 32.50; 3.13 3.58 32.49; 0.65 1.79 32.49; 5.03 0.89 30.94; 2.55 4.48 30.94; 3.13 0.90 30.94; 0.65 4.47 30.94; 5.03 3.58 29.39; 2.55 1.79 29.39; 3.13 3.58 29.39; 0.65 1.79 29.39; 5.03 0.89 27.84; 2.55 4.48 27.84; 3.13 0.89 27.84; 0.65 4.47 27.84; 5.03 3.58 26.29; 2.55 1.79 26.29; 3.14 3.58 26.29; 0.65 1.79 26.29; 5.03 0.89 24.73; 2.55 4.48 24.73; 3.14 0.89 24.74; 0.65 4.47 24.74; 5.03 3.58 23.18; 2.55 1.79 23.18; 3.14 3.58 23.18; 0.65 1.79 23.18; 5.03 0.89 21.63; 2.55 4.47 21.63; 3.14 0.89 21.63; 0.65 4.48 21.63; 5.03 3.58 20.08; 2.55 1.79 20.08; 3.14 3.58 20.08; 0.65 1.79 20.08; 5.03 0.89 18.52; 2.55 4.48 18.52; 3.16 0.87 18.55; 0.67 4.50 18.55; 5.04 3.59 17.04; 2.56 1.78 17.04; 3.20 3.51 17.08; 0.72 1.86 17.08; 1.97 4.70 6.00; 2.88 3.36 8.23; 1.34 0.67 10.44; 2.26 4.71 12.65; 0.66 4.66 14.89; 1.97 2.01 6.00; 2.88 0.67 8.23; 1.32 3.35 10.45; 2.23 2.04 12.70; 0.62 1.92 14.98; 4.46 0.67 6.00; 0.40 4.70 8.23; 3.81 2.02 10.45; 4.75 0.66 12.65; 3.14 0.71 14.89; 4.46 3.36 6.00; 0.40 2.01 8.23; 3.82 4.69 10.44; 4.71 3.33 12.70; 3.11 3.45 14.98"}, "run_times": ["structure search with the learned potential PET-MAD and D3 (76 atoms): 149 s on 16 vCPUs (AMD EPYC).", "r²SCAN+rVV10 relaxation of the stack in our DFT code (76 atoms): 116 s on 16 vCPUs (AMD EPYC).", "r²SCAN+rVV10 gating of the stack with frozen ions in our DFT code (76 atoms): 185 s on 16 vCPUs (AMD EPYC).", "r²SCAN+rVV10 gating of the stack with relaxed ions in our DFT code (76 atoms): 698 s on 16 vCPUs (AMD EPYC).", "r²SCAN+rVV10 dielectric response of the bulk crystal in our DFT code (4 atoms): 18 s on 16 vCPUs (AMD EPYC)."]}